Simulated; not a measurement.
{"series": "Defects on P's site in AlP, at a charge of +2, as scatterers of heat", "what_changes": "the guest", "about": "These values are gathered from the members' own records, and the series may have further members that aren't given here. A pair of members is compared in the methods that have both. The methods disagree on it if two put it in opposite orders, each by more than any stated margin, and it's otherwise too close to tell if one is within that margin. Signs are counted likewise. A percentage is null where the mean size is within the margin. Agreement between methods doesn't show that they're right.", "quantities": [{"quantity": "the thermal resistivity that 1e20 defects per cm³ add at 300 K, in m K/kW", "methods_and_checks": ["Each value is from VASP's force constants in that method, our T-matrix for one defect, and phono3py's Boltzmann equation, with our own sum over the three lowest branches. HSE06 and PBEsol take part of their force constants from r²SCAN, so the three aren't independent. Scattering by free carriers is left out, and for dopants that give them the measured added resistivity is typically four times r²SCAN's. For other impurities r²SCAN's is typically off by a factor of 1.6, either way. Both missed our pass mark of 1.5. Defects nearly always lower the conductivity, so the tally of signs says little here."], "members": [{"member": "H", "note": "In r²SCAN the guest has moved 0.8 Å off the site of the P that it replaces, so it isn't a plain substitution.", "r²SCAN": 14.3, "HSE06": 14.9, "PBEsol": 17.1}, {"member": "F", "note": "In r²SCAN the guest has moved 0.8 Å off the site of the P that it replaces, so it isn't a plain substitution.", "r²SCAN": 14.3, "HSE06": 14.2, "PBEsol": 15.7}, {"member": "Cl", "r²SCAN": 9.66, "HSE06": 9.93, "PBEsol": 10.2}], "agreement": {"all methods": {"on_each_member's_sign": {"agree": 3, "disagree": 0}, "on_each_pair's_order": {"agree": 2, "disagree": 0, "too_close_to_tell": 1}}, "HSE06 against r²SCAN": {"on_each_member's_sign": {"agree": 3, "disagree": 0}, "on_each_pair's_order": {"agree": 2, "disagree": 0, "too_close_to_tell": 1}, "mean_difference": 0.257, "mean_absolute_difference_as_percent_of_the_mean_size": 2.5, "mean_absolute_difference_in_changes_between_members_as_percent_of_their_mean_size": 15.1}, "PBEsol against r²SCAN": {"on_each_member's_sign": {"agree": 3, "disagree": 0}, "on_each_pair's_order": {"agree": 2, "disagree": 0, "too_close_to_tell": 1}, "mean_difference": 1.58, "mean_absolute_difference_as_percent_of_the_mean_size": 12.4, "mean_absolute_difference_in_changes_between_members_as_percent_of_their_mean_size": 48.7}}}, {"quantity": "the fall in the conductivity, as a mean over directions, at 300 K with 1e20 defects per cm³, in per cent", "methods_and_checks": ["Each value is from VASP's force constants in that method, our T-matrix for one defect, and phono3py's Boltzmann equation, with our own sum over the three lowest branches. HSE06 and PBEsol take part of their force constants from r²SCAN, so the three aren't independent. Scattering by free carriers is left out, and for dopants that give them the measured added resistivity is typically four times r²SCAN's. For other impurities r²SCAN's is typically off by a factor of 1.6, either way. Both missed our pass mark of 1.5. Defects nearly always lower the conductivity, so the tally of signs says little here."], "members": [{"member": "H", "note": "In r²SCAN the guest has moved 0.8 Å off the site of the P that it replaces, so it isn't a plain substitution.", "r²SCAN": 60.6, "HSE06": 61.4, "PBEsol": 59.0}, {"member": "F", "note": "In r²SCAN the guest has moved 0.8 Å off the site of the P that it replaces, so it isn't a plain substitution.", "r²SCAN": 60.5, "HSE06": 60.3, "PBEsol": 56.9}, {"member": "Cl", "r²SCAN": 50.9, "HSE06": 51.5, "PBEsol": 46.2}], "agreement": {"margin": 1.0, "all methods": {"on_each_member's_sign": {"agree": 3, "disagree": 0}, "on_each_pair's_order": {"agree": 2, "disagree": 0, "too_close_to_tell": 1}}, "HSE06 against r²SCAN": {"on_each_member's_sign": {"agree": 3, "disagree": 0}, "on_each_pair's_order": {"agree": 2, "disagree": 0, "too_close_to_tell": 1}, "mean_difference": 0.4, "mean_absolute_difference_as_percent_of_the_mean_size": 0.9, "mean_absolute_difference_in_changes_between_members_as_percent_of_their_mean_size": 10.3}, "PBEsol against r²SCAN": {"on_each_member's_sign": {"agree": 3, "disagree": 0}, "on_each_pair's_order": {"agree": 2, "disagree": 0, "too_close_to_tell": 1}, "mean_difference": -3.3, "mean_absolute_difference_as_percent_of_the_mean_size": 5.8, "mean_absolute_difference_in_changes_between_members_as_percent_of_their_mean_size": 32.0}}}, {"quantity": "the guest's mean stiffness against being moved alone, as a change in per cent from that of the atom that it replaces", "methods_and_checks": ["Each value is from VASP's force constants in that method, our T-matrix for one defect, and phono3py's Boltzmann equation, with our own sum over the three lowest branches. HSE06 and PBEsol take part of their force constants from r²SCAN, so the three aren't independent. Scattering by free carriers is left out, and for dopants that give them the measured added resistivity is typically four times r²SCAN's. For other impurities r²SCAN's is typically off by a factor of 1.6, either way. Both missed our pass mark of 1.5."], "members": [{"member": "H", "note": "In r²SCAN the guest has moved 0.8 Å off the site of the P that it replaces, so it isn't a plain substitution.", "r²SCAN": -83.0, "HSE06": -83.0, "PBEsol": -82.0}, {"member": "F", "note": "In r²SCAN the guest has moved 0.8 Å off the site of the P that it replaces, so it isn't a plain substitution.", "r²SCAN": -63.0, "HSE06": -65.0, "PBEsol": -64.0}, {"member": "Cl", "r²SCAN": -81.0, "HSE06": -81.0, "PBEsol": -80.0}], "agreement": {"margin": 2.0, "all methods": {"on_each_member's_sign": {"agree": 3, "disagree": 0}, "on_each_pair's_order": {"agree": 2, "disagree": 0, "too_close_to_tell": 1}}, "HSE06 against r²SCAN": {"on_each_member's_sign": {"agree": 3, "disagree": 0}, "on_each_pair's_order": {"agree": 2, "disagree": 0, "too_close_to_tell": 1}, "mean_difference": -0.667, "mean_absolute_difference_as_percent_of_the_mean_size": 0.9, "mean_absolute_difference_in_changes_between_members_as_percent_of_their_mean_size": 10.0}, "PBEsol against r²SCAN": {"on_each_member's_sign": {"agree": 3, "disagree": 0}, "on_each_pair's_order": {"agree": 2, "disagree": 0, "too_close_to_tell": 1}, "mean_difference": 0.333, "mean_absolute_difference_as_percent_of_the_mean_size": 1.3, "mean_absolute_difference_in_changes_between_members_as_percent_of_their_mean_size": 10.0}}}]}